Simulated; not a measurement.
{"formula": "MgRuIrSi", "space_group": "F-43m", "property": "plasma frequency and Fermi velocity", "method": {"name": "r²SCAN", "program": "The DFT code and BoltzTraP2 26.3.1", "known_error": "In our tests on 28 metals, its plasma frequencies missed the measured ones by 13% in the median and were mostly too high, most of all in the magnets Fe and FeSn, at 1.7 and 2.6 times the measured."}, "notes": ["BoltzTraP2 interpolated the bands from 145 irreducible k-points. The sums over the Fermi surface are at 300 K, without spin–orbit coupling. The plasma frequency is Drude's, unscreened. All electrons are taken to have one mean free path λ, which isn't calculated. Correlations that make electrons heavier are left out."], "structure": {"cell": {"a": 5.955}, "sites": [["Mg", "4a", 0, 0, 0], ["Ru", "4c", 0.25, 0.25, 0.25], ["Ir", "4d", 0.75, 0.75, 0.75], ["Si", "4b", 0.5, 0.5, 0.5]], "relaxed_in": "r²SCAN", "starting_structure": "a calculated one from the Alexandria database"}, "values": {"plasma_frequency_eV": 6.67, "rms_fermi_velocity_1e5_m_per_s": 8.89, "resistivity_times_mean_free_path_1e-16_ohm_m2": 10.4}, "ground_state": {"method": "r²SCAN", "program": "dft", "energy_above_hull_meV_per_atom": 21, "magnetic_order": "none"}, "notes_on_the_results": {"notes": ["On their own k-mesh, these sums have 0.28 states per eV and atom at the Fermi level."]}, "run_times": {"this_property": ["r²SCAN single point with band energies, 3 runs (4 atoms, 1,024 k-points): from 5 s (bands at 145 k-points) to 12 s (bands at 320 k-points) on 4 vCPUs (AMD EPYC), summing to 24 s.", "BoltzTraP2, band interpolation and Boltzmann transport, 2 runs (4 atoms, 6 bands): 11 s (56 irreducible k-points) and 12 s (145 irreducible k-points) on 4 vCPUs (AMD EPYC).", "Together these used 3.1 vCPU-minutes."]}}